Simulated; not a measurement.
{"formula": "MgHgTe2", "space_group": "R3m", "property": "electric field gradients and quadrupole couplings", "method": {"name": "r²SCAN+rVV10", "program": "dft", "known_error": "These runs use's own PAW data, which differ from the ground state's."}, "notes": ["The gradients are for atoms at rest. Vzz is the tensor's principal value of largest size. A coupling is the size of eQVzz/h, for the isotope's tabulated quadrupole moment Q (Stone, IAEA, INDC(NDS)-0833, 2021). A site's number counts its element's sites in the structure's order.", "Spin–orbit coupling is left out, which can move the gradients at and beside Hg and Te. In our tests it moved some heavy elements' by next to nothing, and Bi's in Bi₂Se₃ by over half.", "We haven't compared a gradient at Hg with measurement, so the known error doesn't cover it.", "The remaining notes are on the crystal's structure and ground state.", "The ground state's two gaps alone don't show whether spin–orbit coupling has inverted the bands.", "Without spin–orbit coupling, a narrow gap in r²SCAN+rVV10 of a compound of Sb, Te, Hg or Tl can be too wide as well as too narrow.", "With spin–orbit coupling a gap in r²SCAN+rVV10 is usually too narrow, unless the bands are inverted, so it needn't be nearer the real one than the gap without."], "structure": {"cell": {"a": 4.599, "c": 22.306}, "sites": [["Mg", "3a", 0, 0, 0], ["Hg", "3a", 0, 0, 0.4982], ["Te", "3a", 0, 0, 0.371], ["Te", "3a", 0, 0, 0.8746]], "relaxed_in": "r²SCAN+rVV10", "starting_structure": "a calculated one from the Alexandria database"}, "values": {"sites": {"Mg": {"Vzz_1e21_V_per_m2": 0.189, "asymmetry": 0.0, "isotope": "25Mg", "quadrupole_coupling_size_MHz": 0.91, "highest_NQR_line_MHz": 0.273}, "Hg": {"Vzz_1e21_V_per_m2": 0.21, "asymmetry": 0.0, "Vzz_axis": "along c (towards a neighbouring Te)", "isotope": "201Hg", "quadrupole_coupling_size_MHz": 2.01, "highest_NQR_line_MHz": 1.0}, "Te1": {"Vzz_1e21_V_per_m2": 16.7, "asymmetry": 0.0}, "Te2": {"Vzz_1e21_V_per_m2": -17.9, "asymmetry": 0.0}}}, "ground_state": {"method": "r²SCAN+rVV10", "program": "dft", "energy_above_hull_meV_per_atom": 11, "magnetic_order": "none"}, "run_times": {"this_property": ["r²SCAN+rVV10 single point with electric field gradients (4 atoms, 256 k-points): 15 s on 4 vCPUs (Intel Xeon)."]}}